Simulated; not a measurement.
{"formula": "TaV2Fe3", "space_group": "P4/mmm", "property": "relaxed structure and formation energy", "method": {"name": "r²SCAN", "program": "dft", "known_error": "On magnetic metals in our tests, it missed measured formation enthalpies by 0.08 eV per atom and volumes by 2% on average. Its competing phases and elements may have used any of our builds. Put on one zero, their energies agreed within 0.13 meV per atom in nine of ten, but about one magnetic run in fifty ended in another state."}, "notes": ["A learned potential took the relaxation's first steps, and DFT finished it. No distortion of lower symmetry was looked for, except any that an order of spins or orbitals brings, so the crystal may be unstable against one.", "The values with spin–orbit coupling rest on a further run, with no atom moved and the spins started along c. All the others leave it out.", "The hull is built from a list of measured and predicted phases of these elements, in the same method. Most of those were relaxed by a learned potential and then loosely by DFT, which in a few left the potential's cell as it was.", "In our tests the cohesive energies of 22 transition metals missed by 0.4 eV per atom on average, and a compound carries its elements' errors in proportion.", "The states at the Fermi level are averaged over about 0.1 eV.", "A label such as Fe1 counts that element's sites, in the structure's order.", "The formation energy is relative to bcc Ta, bcc V and ferromagnetic bcc Fe.", "Our list of phases has no other structure of this formula, so none was compared.", "r²SCAN puts the magnetic metals Cr, Fe and Co too low in energy beside many of their compounds, so one that has been made can seem unstable, most of all where that element is among its competing phases. In our tests, the formation energies of CoSb, Co₂P, Zr₂Co, HfCo₂, FeGe, FeSi and Cr₃Si lay about 0.1 to 0.2 eV per atom above measured ones, but those of Pt's alloys with Cr or Fe (CrPt₃, FePt, FePt₃ and Fe₃Pt) lay about as far below.", "r²SCAN can give a metal moments that are too large, or that the real one lacks, and can choose the wrong order."], "structure": {"cell": {"a": 2.959, "c": 9.042}, "sites": [["Ta", "1a", 0, 0, 0], ["V", "2g", 0, 0, 0.3384], ["Fe", "1d", 0.5, 0.5, 0.5], ["Fe", "2h", 0.5, 0.5, 0.1858]], "relaxed_in": "r²SCAN", "before_relaxation": {"source": "a calculated one from the Alexandria database", "space_group": "P4/mmm", "cell": {"a": 2.831, "c": 9.398}, "sites": [["Ta", "1a", 0, 0, 0], ["V", "2g", 0, 0, 0.3413], ["Fe", "1d", 0.5, 0.5, 0.5], ["Fe", "2h", 0.5, 0.5, 0.2041]]}}, "values": {"formation_energy_eV_per_atom": -0.041, "energy_above_hull_meV_per_atom": 94, "cohesive_energy_eV_per_atom": 5.26, "band_gap_eV": 0.0, "states_at_fermi_level_per_eV_per_atom": 0.68, "unenhanced_sommerfeld_coefficient_mJ_per_K2_per_mol_of_atoms": 1.61, "density_g_per_cm3": 9.44, "volume_Å3_per_atom": 13.2, "magnetic_order": "ferrimagnetic", "kind_of_order_is_decided_in_this_method": true, "net_moment_μB_per_formula_unit": 2.96, "formation_energy_with_spin_orbit_eV_per_atom": -0.044, "band_gap_with_spin_orbit_eV": 0.0, "states_at_fermi_level_with_spin_orbit_per_eV_per_atom": 0.69, "dimensions_of_bonding": 3, "is_polar": false, "nearest_neighbours_Å": {"V–Fe": 2.51, "Ta–Fe": 2.68}, "neighbours": {"Ta": "8 Fe at 2.68 Å, 4 Ta at 2.96 Å and 2 V at 3.06 Å", "V": "8 Fe (4 at 2.51 and 4 at 2.55 Å), 5 V (1 at 2.92 and 4 at 2.96 Å) and 1 Ta at 3.06 Å", "Fe1": "8 V at 2.55 Å and 6 Fe (2 at 2.84 and 4 at 2.96 Å)", "Fe2": "4 V at 2.51 Å, 4 Ta at 2.68 Å and 5 Fe (1 at 2.84 and 4 at 2.96 Å)"}, "lowest_mixture_of_other_formulas": [{"formula": "VFe2", "space_group": "I4/mmm", "share_of_atoms": 0.5, "formation_energy_eV_per_atom": -0.127, "structure_is_by_analogy": true}, {"formula": "Ta2VFe3", "space_group": "P6_3/mmc", "share_of_atoms": 0.25, "formation_energy_eV_per_atom": -0.139, "structure_is_by_analogy": true}, {"formula": "Ta2V3Fe", "space_group": "R-3m", "share_of_atoms": 0.25, "formation_energy_eV_per_atom": -0.148, "structure_is_by_analogy": true}], "energy_above_that_mixture_meV_per_atom": 94}, "run_times": {"relaxation_and_ground_state": ["The learned potential PET-OMat, first guess at the structure, which DFT may not use (6 atoms): 13 s on 4 vCPUs (AMD EPYC).", "r²SCAN single point, 3 runs (6 atoms, spin-polarised): from 25 s (128 k-points) to 30 s (400 k-points, light settings) on 4 vCPUs (AMD EPYC), summing to 82 s.", "r²SCAN relaxation (6 atoms, 484 k-points, spin-polarised, 7 steps): 25 s on 4 vCPUs (AMD EPYC).", "r²SCAN relaxation (12 atoms, 280 k-points, spin-polarised, 9 steps): 27 s on 16 vCPUs (AMD EPYC).", "r²SCAN single point, 33 runs: from 7 s (6 atoms, 392 k-points, light settings) to 44 s (12 atoms, 200 k-points, spin-polarised, light settings) on 4 vCPUs (AMD EPYC), summing to 11 min.", "r²SCAN single point, 5 runs (12 atoms, spin-polarised): from 6 s (216 k-points, light settings) to 27 s (576 k-points) on 16 vCPUs (AMD EPYC), summing to 67 s.", "r²SCAN single point with band energies (6 atoms, 1,152 k-points, bands at 247 k-points, spin-polarised): 16 s on 16 vCPUs (AMD EPYC).", "r²SCAN single point with density of states (6 atoms, 288 k-points, 2,304-point k-mesh for the density of states, spin-polarised): 24 s on 4 vCPUs (AMD EPYC).", "r²SCAN+SOC single point with density of states (6 atoms, 288 k-points, 2,304-point k-mesh for the density of states): 20 s on 16 vCPUs (AMD EPYC).", "Together these used 89 vCPU-minutes."]}}